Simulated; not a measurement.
{"formula": "TmOI", "space_group": "P4/nmm", "property": "point defect", "of": {"defect": "Te on I's site"}, "method": {"name": "r²SCAN+rVV10 supercell at one k-point, searched from several starting structures in PBEsol, corrected for its size, and set against HSE06's band edges", "program": "VASP 6.6.1, with our DFT code for the band edges and the permittivity, and pydefect 0.10.1 for the correction", "known_error": "Twenty-four acceptors' levels were 0.26 eV from measured ones on average, and mostly too deep; formation energies were 0.5 eV off for Schottky and Frenkel pairs, nearly all in halides, and a like calculation of neutral oxygen vacancies was 0.8 eV off."}, "notes": ["Charges from +3 to −1 were calculated, in a supercell of 48 atoms whose images lie 10.9 Å apart. There, at one mean-value k-point, away from Γ, VASP relaxed 15 defect structures with PBEsol, and then, with r²SCAN+rVV10, the best at each charge that the defect held. A relaxation stops, often at its first step in the second functional, once it is predicted to gain under 4 meV more in the first or 8 meV in the second, and that gain is counted. One that runs out of steps may have up to 50 meV left. The size correction (after Kumagai and Oba) uses a static permittivity of 5.8 to 15.6 by axis.", "The competing phases have Tm only as trivalent, so a real phase with another valence could raise the defect's least cost.", "The remaining notes are on the crystal's structure and ground state.", "Tm is calculated as trivalent, with its 4f electrons held in the core, so their moment and levels are left out. Its PAW file is pslibrary's, regenerated with an added f projector that was set by agreement with VASP.", "Tm's empty 4f level may really lie below the conduction band, and narrow the gap.", "The gap in r²SCAN+rVV10 is usually too narrow, unless a real 4f level lies inside it.", "With spin–orbit coupling a gap in r²SCAN+rVV10 is usually too narrow, so it needn't be nearer the real one than the gap without.", "The ground state's values with spin–orbit coupling are our DFT code's without it, plus the changes that VASP finds in r²SCAN, since our DFT code can't add it with our PAW files that hold 4f electrons in the core."], "caution": "Some of these results are doubtful; see the notes after them.", "values": {"host_band_gap_eV": 4.27, "stable_charges": [2, 1, 0, -1], "transition_levels": [{"charges": "+2/+1", "above_valence_band_eV": 0.24, "below_conduction_band_eV": 4.04}, {"charges": "+1/0", "above_valence_band_eV": 0.94, "below_conduction_band_eV": 3.33}, {"charges": "0/-1", "above_valence_band_eV": 1.35, "below_conduction_band_eV": 2.92}], "formation_energy_with_fermi_level_at_valence_band_top_eV": {"+3": 0.13, "+2": 0.11, "+1": 0.35, "0": 1.29, "-1": 2.64}, "formation_energy_with_fermi_level_in_mid_gap_eV": 0.51, "growth_for_these_energies": {"favours_the_defect": "most", "chemical_potentials_from_elements_at_0_K_eV": {"Te": -0.41, "I": -1.06}, "in_equilibrium_with": ["I₂ gas at 1000 K and 1 bar", "solid Tm₂O₂Te (structure by analogy)"]}, "unpaired_electrons": {"+2": 1, "+1": 0, "0": 1, "-1": 0}, "capture_of_a_carrier": {"charge_before": 0, "captures": "electron", "zero_phonon_line_eV": 2.92, "relaxation_energy_eV": 0.71, "mean_phonon_energy_meV": 22, "huang_rhys_factor": 32.5, "classical_barrier_to_nonradiative_capture_eV": 1.71, "emission_peak_if_radiative_eV": 2.21, "emission_width_at_300_K_eV": 0.46}}, "structure": {"origin_choice": 2, "cell": {"a": 3.85, "c": 9.156}, "sites": [["Tm", "2c", 0.25, 0.25, 0.1155], ["O", "2a", 0.75, 0.25, 0], ["I", "2c", 0.25, 0.25, 0.6786]], "relaxed_in": "r²SCAN+rVV10", "starting_structure": "a measured one from the Crystallography Open Database"}, "ground_state": {"method": "r²SCAN+rVV10", "program": "our DFT code", "energy_above_hull_meV_per_atom": 0, "magnetic_order_without_4f_moments": "none"}, "notes_on_the_results": {"notes": ["Aligned by the mean electrostatic potential, HSE06's valence-band top lies 0.34 eV below r²SCAN+rVV10's, and its conduction-band bottom 0.23 eV above r²SCAN+rVV10's, whose gap is 3.70 eV with the supercell's settings. These values leave out spin–orbit coupling, which narrows the ground state's gap by 0.22 eV. The 4f electrons of Tm are held in the core, so any band edge, level or trapping that they would bring is left out. Unless it is said below, a deep level stays put while those edges move, so its depth changes by that edge's shift.", "At a charge of −1, it has 5 Tm at 3.20 to 3.95 Å, 4 O at 3.51 Å and 4 I at 3.89 Å, where I had 5 Tm at 3.31 to 4.00 Å, 4 O at 3.52 Å and 4 I at 3.85 Å. At a charge of 0, with one unpaired electron and 55% of the atoms' spin on one Te, it has 5 Tm at 3.33 to 4.12 Å, 4 O at 3.60 to 3.64 Å and 4 I at 3.67 to 3.89 Å, where I had 5 Tm at 3.31 to 4.00 Å, 4 O at 3.52 Å and 4 I at 3.85 Å. At a charge of +1, it has 4 I at 3.08 to 3.87 Å, 4 Tm at 3.46 Å and 2 O at 3.71 Å, where I had 5 Tm at 3.31 to 4.00 Å, 4 O at 3.52 Å and 4 I at 3.85 Å (of which 1 Tm is now 4.29 Å away and 2 O are now 3.78 Å away), and 2 I atoms have moved 0.8 Å towards the defect's site. At a charge of +2, with one unpaired electron and 61% of the atoms' spin on one Te, it has 4 I at 3.05 to 3.64 Å and 4 Tm at 3.61 Å, where I had 5 Tm at 3.31 to 4.00 Å, 4 O at 3.52 Å and 4 I at 3.85 Å (of which 1 Tm is now 4.47 Å away and 4 O are now 3.87 to 3.91 Å away), and lies 0.4 Å off the site, and 2 I atoms have moved 0.8 to 0.9 Å towards the defect's site.", "At a charge of +3 it or the atoms near it can rearrange, but the best such structure that was found misses being stable by 0.02 eV where it comes nearest: it has 4 I at 3.01 to 3.07 Å and 4 Tm at 3.63 to 3.66 Å, where I had 5 Tm at 3.31 to 4.00 Å, 4 O at 3.52 Å and 4 I at 3.85 Å (of which 1 Tm is now 4.53 Å away and 4 O are now 3.93 Å away), and lies 0.4 Å off the site, and 4 I atoms have moved 0.8 to 0.9 Å towards the defect's site.", "At a charge of 0 the defect can capture an electron from the conduction-band bottom, which frees 2.92 eV. The atoms then move, by 4.6 amu^½ Å in mass-weighted distance, and give 0.71 eV to phonons, so the emission peaks at 2.21 eV. Of that relaxation, 0.27 eV is the correction for the cell's size, mostly for the ions' polarisation beyond it. The motion and its forces are only those within the cell. By the forces that set off that motion, the phonons' mean energy is 22 meV, and so the Huang–Rhys factor is 32. That makes the band 0.29 eV wide at half its height in the cold, and 0.46 eV at 300 K. The two states' parabolas cross 1.7 eV up, which is the classical barrier to capture without light. Any error in HSE06's gap passes into these energies. Stiff modes rule the phonons' mean energy, so the Huang–Rhys factor is a lower bound. In our tests in GaN, this method's emission peaks were 0.15 to 0.9 eV too low.", "That near the valence-band top, and at so high a charge, (+2/+1) may not lie in the gap at all, given the error of the correction for the cell's size.", "I₂ and O₂ are taken as no richer than at 1000 K and 1 bar, and all else is at 0 K. With the Fermi level less than 1.63 eV below the conduction-band bottom its energy is below zero, so it would form until it had pushed the Fermi level back.", "The level (+2/+1) lies inside r²SCAN's own valence band, and would leave the gap if it moved with that edge to HSE06's. By this method, the last hole at a charge of +2 is bound hardly more deeply, if at all, than one that traps itself in the perfect crystal, which gains perhaps 0.25 eV with its self-interaction avoided. So it may belong or pass to the host, and that charge may not be stable. Only the nearest neighbours are listed, so longer bonds may be left out. HSE06 often makes so wide a gap too narrow, by a few tenths of an eV or, in the widest, by over 2 eV, so levels may lie further from one edge or both than is given, and one just inside the true gap may be missed. The edges' error also passes into the formation energies of charged states, and of those with a shallow or localised carrier.", "The remaining notes are on the crystal's structure and ground state.", "Learned potentials relaxed some other structures of this formula and put them higher, and DFT didn't calculate them, so one may still be lower.", "The ground state's band edges weren't searched for again with spin–orbit coupling, so its gap with that may be too wide."]}, "run_times": {"this_property": ["Our DFT code, r²SCAN single point, 2 runs (6 atoms): 8 s (294 k-points) and 10 s (72 k-points) on 4 vCPUs (Intel Xeon).", "Our DFT code, r²SCAN single point with band energies, 3 runs (6 atoms): from 6 s (72 k-points, bands at 13 k-points) to 8 s (72 k-points, bands at 65 k-points) on 4 vCPUs (Intel Xeon), summing to 20 s.", "Our DFT code, HSE06 single point with band energies (6 atoms, 36 k-points, bands at 1 k-point): 10 s on 16 vCPUs (AMD EPYC).", "Our DFT code, r²SCAN DFPT Γ-point phonons, permittivity and Born charges with their ground state (6 atoms, 72 k-points, 480-point k-mesh for the field's response in a reduced basis, 1,536-point k-mesh for the sum of the electric susceptibility): 11 min on 4 vCPUs (Intel Xeon).", "pydefect, finite-size charge corrections, 18 runs: 1 to 4 s each on 4 vCPUs (AMD EPYC), summing to 39 s.", "Its runs, timed or not, include those on the perfect crystal, and any on an element, but not those behind its hull of competing phases."]}}